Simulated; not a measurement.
{"formula": "FeVO4", "space_group": "Imma", "property": "orbital make-up of the electronic states", "method": {"name": "r²SCAN+U (U = 2.5 eV on Fe and 1 eV on V), with Löwdin's projections of the states", "program": "our DFT code", "known_error": "In our tests on eleven compounds of Cr to Ni, VASP's U, which acts on other orbitals than our DFT code's, gave the d states 1 to 9 points more of the valence edge, in one made the lowest empty state another band's, and moved the d states' centre up by up to 0.4 eV and the anion's p down by up to 0.6 in the five where those were compared, while another choice of orbitals often changes a share by 10 to 60% of itself."}, "notes": ["Our DFT code projects the states on free atoms' orbitals, made orthogonal by Löwdin's method, and our own script averages over energy, so counts and shares are approximate.", "A shell's centre is the mean energy of the middle 80% of its filled states, over all its element's atoms, and its marks are the means around their 10% and 90% points. Its count includes its share of the bonds, so a formally empty shell has one too.", "What a shell has below the lowest energy that is counted, as in the 2s bands of N, O and F, is left out, so its count can be short.", "Energies are from the valence-band top, and states are counted down to −12 eV. A shell may have gaps between its marks, so its centre is a mean and needn't be a level. Weight in a distant band can pull a mark far out, and the centre too.", "The U lowers the filled states of the shell that it acts on and raises the empty ones, so these figures depend on its size.", "The shares of the highest filled and the lowest empty state are means over any states that are degenerate with them. Those within 0.3 eV can differ, since a flatter band nearby can outweigh that state.", "The rest of the states lies in shells that aren't named, such as most elements' outer s, or in no orbital, as between the atoms. Most metals' empty p shells aren't projected on, so their neighbours' counts and shares take in part of that weight.", "The remaining notes are on the crystal's structure and ground state.", "In our tests on oxides, the gap in r²SCAN with a U missed measured ones by 0.5 eV on average, and was about as often too wide as too narrow.", "r²SCAN+U can choose the wrong magnetic order, or give one to a crystal that really has none."], "caution": "The crystal's structure or ground state is in some doubt; see the notes after the results.", "values": {"filled_shells": {"Fe 3d": {"electrons_per_atom": 5.6, "centre_eV": -5.86, "lower_mark_eV": -6.9, "upper_mark_eV": -2.0}, "V 3d": {"electrons_per_atom": 2.9, "centre_eV": -3.74, "lower_mark_eV": -5.5, "upper_mark_eV": -1.6}, "O 2p": {"electrons_per_atom": 4.9, "centre_eV": -2.85, "lower_mark_eV": -5.4, "upper_mark_eV": -0.8}}, "shares_within_0.3_eV_of_the_valence_band_top_percent": {"O 2p": 79, "Fe 3d": 14, "V 3d": 4, "the rest": 3}, "shares_within_0.3_eV_of_the_conduction_band_bottom_percent": {"V 3d": 57, "Fe 3d": 29, "O 2p": 10, "the rest": 4}, "shares_of_the_highest_filled_state_percent": {"O 2p": 86, "Fe 3d": 10, "V 3d": 2, "the rest": 2}, "shares_of_the_lowest_empty_state_percent": {"V 3d": 59, "Fe 3d": 31, "O 2p": 6, "the rest": 4}}, "structure": {"cell": {"a": 6.064, "b": 6.099, "c": 6.791}, "sites": [["Fe", "4c", 0.25, 0.25, 0.25], ["V", "4e", 0, 0.25, 0.7016], ["O", "8h", 0, 0.0393, 0.2278], ["O", "8i", 0.2208, 0.25, 0.5519]], "relaxed_in": "r²SCAN+U (U = 2.5 eV on Fe and 1 eV on V)", "starting_structure": "a calculated one from the Alexandria database"}, "ground_state": {"method": "r²SCAN+U", "program": "our DFT code", "energy_above_hull_meV_per_atom": 38, "magnetic_order": "antiferromagnetic"}, "notes_on_the_results": {"notes": ["The remaining notes are on the crystal's structure and ground state.", "Another structure of this formula, a measured one (COD 1525160) in space group P-1, lies 38 meV per atom below the crystal."]}, "run_times": {"this_property": ["Our DFT code, r²SCAN+U single point with density of states (12 atoms, 6×6×6 k-mesh, 13×13×13 k-mesh for the density of states, spin-polarised): 92 s on 16 vCPUs (Intel Xeon)."]}}